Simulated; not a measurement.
{"formula": "K2MnSnTe4", "space_group": "I-42m", "property": "effective masses", "method": {"name": "r²SCAN+rVV10 without spin–orbit coupling or phonons, as the bare bands' conductivity masses, averaged over each edge's carriers at 300 K", "program": "The DFT code and BoltzTraP2 26.3.1", "known_error": "We have no test on magnets, whose masses depend strongly on the functional."}, "notes": ["A carrier's mass is the harmonic mean over directions.", "The distance to the next band is the least at one k-point, among the states within 0.1 eV of the edge.", "The masses are averaged over magnetic domains.", "Spin–orbit coupling on its heavy atoms can change the masses markedly.", "The moments are held in their order, which a real crystal may have lost at 300 K. Another order, even of nearly the same energy, can halve or double a heavy mass.", "The remaining notes are on the crystal's structure and ground state.", "Without a U, the gap in r²SCAN+rVV10 of a compound with moments on an open d shell can be several times too narrow.", "With spin–orbit coupling a gap in r²SCAN+rVV10 is usually too narrow, so it needn't be nearer the real one than the gap without.", "r²SCAN+rVV10 can choose the wrong magnetic order, or give one to a crystal that really has none."], "values": {"electron_mass_mₑ": 0.44, "electron_masses_by_direction_mₑ": {"in the ab plane": 0.42, "along c": 0.47}, "electron_density_of_states_mass_mₑ": 0.41, "effective_density_of_conduction_states_at_300_K_per_cm3": 6.6e+18, "distance_to_the_next_conduction_band_of_its_spin_eV": 0.53, "hole_mass_mₑ": 1.3, "hole_masses_by_direction_mₑ": {"in the ab plane": 1.2, "along c": 1.4}, "hole_density_of_states_mass_mₑ": 3.0, "effective_density_of_valence_states_at_300_K_per_cm3": 1.3e+20, "distance_to_the_next_valence_band_of_its_spin_eV": 0.0}, "structure": {"cell": {"a": 8.593, "c": 7.195}, "sites": [["K", "4c", 0, 0.5, 0], ["Mn", "2a", 0, 0, 0], ["Sn", "2b", 0, 0, 0.5], ["Te", "8i", 0.1743, 0.1743, 0.2512]], "relaxed_in": "r²SCAN+rVV10", "starting_structure": "a calculated one, made by putting other elements into a structure from the Materials Project or the Crystallography Open Database and relaxing it with the learned potential PET-OMat"}, "ground_state": {"method": "r²SCAN+rVV10", "program": "dft", "energy_above_hull_meV_per_atom": 0, "magnetic_order": "antiferromagnetic"}, "notes_on_the_results": {"notes": ["The magnetic cell is twice as large as the crystal's primitive cell. That folds the bands, so the next band can be the same one, brought from another wavevector."]}, "run_times": {"this_property": ["r²SCAN+rVV10 single point with band energies, 7 runs (16 atoms, 108 k-points, spin-polarised): from 17 s (bands at 1 k-point) to 3.2 min (bands at 248 k-points) on 16 vCPUs, summing to 10 min.", "BoltzTraP2, band interpolation and Boltzmann transport (16 atoms, 10 bands, 567 irreducible k-points): 23 s on 4 vCPUs (AMD EPYC).", "Together these used 2.7 vCPU-hours."]}}